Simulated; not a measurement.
{"formula": "Al3Te3I", "space_group": "Pnma", "property": "phonon spectrum", "method": {"name": "harmonic phonons by finite displacements in r²SCAN+rVV10", "program": "The DFT code for the forces and phonopy 4.13 for the interpolation, with our own scripts for the force constants and sums", "known_error": "In our tests of r²SCAN on insulators without moments, the highest optical frequency at Γ, without any longitudinal shift, was typically 1.3% from the measured one (91 crystals) and the entropy at 298 K 1.2% (62), with nine in ten within about 6 and 4%, but one soft polar mode was 30% too low."}, "notes": ["The force constants are from frozen waves at 8 distinct wavevectors, on a superlattice that is at least 8 Å across.", "The LO–TO splitting is from Born charges and ε∞ found by perturbation theory with r²SCAN.", "The sums over the modes are given whether or not the crystal survives to each temperature, and leave out anharmonicity and thermal expansion.", "An instability between the calculated wavevectors could be missed, as could a weak one to a uniform strain.", "The Debye temperature is that of a Debye spectrum with the same mean frequency, and can lie far from the usual one, which rests on the sound waves.", "The dispersion's lines are in the reciprocal axes of the conventional cell, and run from Γ up to the wave that doubles the primitive cell. A point with * is interpolated, which is least sure for the lowest branches, and can make a real mode imaginary. At ζ = 0 the longitudinal modes have their shift for that direction. On a superlattice under 10 Å across, a low mode with * can be off by half or more, as one was in our test of HfVGe.", "Wavevectors q are in the reciprocal axes of the conventional cell.", "The values leave out spin–orbit coupling.", "The remaining notes are on the crystal's structure and ground state.", "The gap in r²SCAN+rVV10 is typically 20 to 30% too narrow, by our tests."], "caution": "Some of these results are doubtful; see the notes after them.", "values": {"has_imaginary_modes": false, "highest_frequency_cm-1": 432, "optical_frequencies_at_gamma_cm-1": [19, 21, 29, 29, 32, 35, 36, 37, 37, 43, 45, 45, 46, 46, 47, 50, 52, 61, 61, 62, 65, 66, 66, 66, 68, 69, 70, 75, 75, 77, 80, 84, 85, 91, 91, 93, 94, 110, 110, 110, 110, 133, 134, 135, 136, 204, 204, 227, 227, 243, 243, 243, 243, 252, 252, 253, 253, 262, 262, 263, 263, 272, 272, 284, 289, 306, 308, 320, 322, 336, 337, 341, 342, 358, 362, 367, 373, 412, 412, 432, 432], "frequencies_at_zone_boundary_cm-1": {"q = (0, 0, 1/2)": [12, 12, 13, 13, 18, 18, 33, 33, 36, 36, 37, 37, 44, 44, 46, 46, 46, 46, 51, 51, 61, 61, 64, 64, 65, 65, 68, 68, 69, 69, 75, 75, 79, 79, 85, 85, 91, 91, 94, 94, 110, 110, 110, 110, 133, 133, 136, 136, 204, 204, 227, 227, 243, 243, 243, 243, 252, 252, 253, 253, 262, 262, 263, 263, 272, 272, 289, 289, 307, 307, 323, 323, 337, 337, 343, 343, 360, 360, 371, 371, 412, 412, 432, 432], "q = (1/2, 0, 0)": [19, 19, 23, 23, 23, 23, 30, 30, 32, 32, 34, 34, 43, 43, 47, 47, 48, 48, 58, 58, 61, 61, 62, 62, 65, 65, 66, 66, 68, 68, 75, 75, 75, 75, 86, 86, 91, 91, 92, 92, 109, 109, 111, 111, 134, 134, 136, 136, 205, 205, 227, 227, 243, 243, 243, 243, 253, 253, 253, 253, 262, 262, 263, 263, 272, 272, 292, 292, 309, 309, 319, 319, 338, 338, 340, 340, 365, 365, 374, 374, 413, 413, 432, 432], "q = (1/2, 0, 1/2)": [19, 19, 21, 21, 26, 26, 30, 30, 31, 31, 34, 34, 45, 45, 47, 47, 47, 47, 58, 58, 61, 61, 64, 64, 64, 64, 65, 65, 68, 68, 75, 75, 75, 75, 86, 86, 91, 91, 92, 92, 110, 110, 110, 110, 134, 134, 136, 136, 205, 205, 227, 227, 243, 243, 243, 243, 253, 253, 253, 253, 262, 262, 263, 263, 272, 272, 292, 292, 308, 308, 319, 319, 338, 338, 340, 340, 365, 365, 374, 374, 413, 413, 432, 432], "q = (0, 1/2, 0)": [42, 42, 45, 45, 50, 50, 53, 53, 63, 63, 64, 64, 68, 68, 69, 69, 70, 70, 72, 72, 77, 77, 79, 79, 79, 79, 82, 82, 86, 86, 88, 88, 92, 92, 95, 95, 97, 97, 97, 97, 122, 122, 122, 122, 139, 139, 141, 141, 204, 204, 204, 204, 255, 255, 255, 255, 259, 259, 259, 259, 266, 266, 266, 266, 307, 307, 308, 308, 312, 312, 314, 314, 318, 318, 319, 319, 343, 343, 345, 345, 417, 417, 418, 418], "q = (0, 1/2, 1/2)": [42, 42, 45, 45, 50, 50, 53, 53, 63, 63, 64, 64, 68, 68, 70, 70, 70, 70, 72, 72, 78, 78, 79, 79, 80, 80, 81, 81, 86, 86, 87, 87, 92, 92, 95, 95, 96, 96, 98, 98, 122, 122, 122, 122, 139, 139, 141, 141, 204, 204, 204, 204, 255, 255, 255, 255, 259, 259, 259, 259, 266, 266, 266, 266, 307, 307, 308, 308, 312, 312, 313, 313, 318, 318, 319, 319, 343, 343, 345, 345, 417, 417, 418, 418], "q = (1/2, 1/2, 1/2)": [43, 43, 43, 43, 50, 50, 50, 50, 62, 62, 62, 62, 69, 69, 69, 69, 73, 73, 73, 73, 77, 77, 77, 77, 80, 80, 80, 80, 88, 88, 88, 88, 94, 94, 94, 94, 97, 97, 97, 97, 122, 122, 122, 122, 140, 140, 140, 140, 204, 204, 204, 204, 255, 255, 255, 255, 259, 259, 259, 259, 266, 266, 266, 266, 307, 307, 307, 307, 313, 313, 313, 313, 318, 318, 318, 318, 345, 345, 345, 345, 418, 418, 418, 418], "q = (1/2, 1/2, 0)": [43, 43, 43, 43, 50, 50, 50, 50, 62, 62, 62, 62, 69, 69, 69, 69, 73, 73, 73, 73, 77, 77, 77, 77, 80, 80, 80, 80, 88, 88, 88, 88, 94, 94, 94, 94, 97, 97, 97, 97, 122, 122, 122, 122, 140, 140, 140, 140, 204, 204, 204, 204, 255, 255, 255, 255, 259, 259, 259, 259, 266, 266, 266, 266, 307, 307, 307, 307, 313, 313, 313, 313, 318, 318, 318, 318, 345, 345, 345, 345, 418, 418, 418, 418]}, "dispersion_cm-1": {"(ζ, 0, 0)": {"ζ = 0": [0, 0, 0, 19, 21, 29, 29, 32, 35, 36, 37, 37, 43, 45, 45, 46, 46, 47, 51, 52, 61, 61, 62, 65, 66, 66, 66, 68, 69, 70, 75, 75, 77, 80, 84, 85, 91, 91, 93, 94, 110, 110, 110, 110, 133, 134, 135, 136, 204, 204, 227, 227, 243, 243, 243, 243, 252, 253, 253, 253, 262, 262, 263, 263, 272, 272, 284, 301, 306, 308, 320, 323, 336, 337, 341, 342, 358, 367, 373, 374, 412, 413, 432, 432], "ζ = 1/4*": [11, 12, 17, 20, 23, 26, 29, 33, 33, 35, 35, 36, 42, 43, 46, 46, 46, 47, 55, 56, 61, 61, 62, 65, 65, 65, 66, 68, 69, 69, 75, 75, 76, 78, 85, 86, 91, 91, 93, 93, 109, 110, 110, 111, 133, 135, 135, 136, 205, 205, 227, 227, 243, 243, 243, 243, 252, 253, 253, 253, 262, 263, 263, 263, 272, 272, 287, 297, 308, 308, 319, 321, 337, 338, 340, 341, 361, 367, 374, 374, 413, 413, 432, 432], "ζ = 1/2": [19, 19, 23, 23, 23, 23, 30, 30, 32, 32, 34, 34, 43, 43, 47, 47, 48, 48, 58, 58, 61, 61, 62, 62, 65, 65, 66, 66, 68, 68, 75, 75, 75, 75, 86, 86, 91, 91, 92, 92, 109, 109, 111, 111, 134, 134, 136, 136, 205, 205, 227, 227, 243, 243, 243, 243, 253, 253, 253, 253, 262, 262, 263, 263, 272, 272, 292, 292, 309, 309, 319, 319, 338, 338, 340, 340, 365, 365, 374, 374, 413, 413, 432, 432]}, "(0, ζ, 0)": {"ζ = 0": [0, 0, 0, 19, 21, 29, 29, 32, 35, 36, 37, 37, 43, 45, 45, 46, 46, 47, 51, 52, 61, 61, 62, 65, 66, 66, 66, 68, 69, 70, 75, 75, 77, 80, 84, 85, 91, 91, 93, 94, 110, 110, 110, 110, 133, 134, 135, 136, 204, 204, 227, 227, 243, 243, 243, 245, 252, 253, 253, 255, 262, 262, 263, 272, 272, 284, 289, 297, 306, 308, 320, 322, 336, 337, 341, 342, 358, 362, 367, 373, 412, 412, 432, 432], "ζ = 1/4*": [31, 35, 37, 38, 38, 39, 39, 43, 47, 50, 52, 54, 56, 56, 56, 59, 61, 61, 65, 65, 66, 68, 68, 69, 74, 76, 79, 82, 82, 85, 85, 87, 91, 92, 92, 95, 98, 98, 99, 99, 111, 111, 112, 113, 133, 134, 134, 134, 200, 201, 217, 217, 256, 256, 257, 257, 259, 260, 261, 261, 267, 268, 269, 269, 297, 298, 299, 301, 302, 304, 310, 310, 327, 327, 328, 328, 348, 351, 352, 356, 412, 412, 427, 427], "ζ = 1/2": [42, 42, 45, 45, 50, 50, 53, 53, 63, 63, 64, 64, 68, 68, 69, 69, 70, 70, 72, 72, 77, 77, 79, 79, 79, 79, 82, 82, 86, 86, 88, 88, 92, 92, 95, 95, 97, 97, 97, 97, 122, 122, 122, 122, 139, 139, 141, 141, 204, 204, 204, 204, 255, 255, 255, 255, 259, 259, 259, 259, 266, 266, 266, 266, 307, 307, 308, 308, 312, 312, 314, 314, 318, 318, 319, 319, 343, 343, 345, 345, 417, 417, 418, 418]}, "(0, 0, ζ)": {"ζ = 0": [0, 0, 0, 19, 21, 29, 29, 32, 35, 36, 37, 37, 43, 45, 45, 46, 47, 47, 51, 52, 61, 61, 62, 65, 66, 66, 66, 68, 69, 71, 75, 75, 77, 80, 84, 85, 91, 91, 93, 94, 110, 110, 110, 110, 133, 134, 135, 136, 204, 204, 227, 227, 243, 243, 243, 243, 252, 253, 253, 253, 262, 262, 263, 263, 272, 272, 289, 289, 306, 308, 322, 324, 336, 337, 342, 344, 358, 362, 367, 373, 413, 413, 432, 432], "ζ = 1/4*": [6, 6, 9, 16, 18, 25, 30, 34, 34, 36, 37, 37, 43, 45, 45, 46, 47, 47, 51, 52, 61, 61, 62, 65, 65, 66, 67, 68, 69, 70, 75, 75, 78, 80, 84, 85, 91, 91, 93, 94, 110, 110, 110, 110, 133, 134, 136, 136, 204, 204, 227, 227, 243, 243, 243, 243, 252, 253, 253, 253, 262, 262, 263, 263, 272, 272, 289, 289, 307, 307, 323, 324, 336, 337, 343, 344, 358, 361, 369, 373, 413, 413, 432, 432], "ζ = 1/2": [12, 12, 13, 13, 18, 18, 33, 33, 36, 36, 37, 37, 44, 44, 46, 46, 46, 46, 51, 51, 61, 61, 64, 64, 65, 65, 68, 68, 69, 69, 75, 75, 79, 79, 85, 85, 91, 91, 94, 94, 110, 110, 110, 110, 133, 133, 136, 136, 204, 204, 227, 227, 243, 243, 243, 243, 252, 252, 253, 253, 262, 262, 263, 263, 272, 272, 289, 289, 307, 307, 323, 323, 337, 337, 343, 343, 360, 360, 371, 371, 412, 412, 432, 432]}}, "density_of_states": {"bin_width_cm-1": 25, "percent_of_modes": [1, 11, 18, 16, 6, 5, 0, 0, 4, 2, 13, 2, 9, 5, 3, 0, 3, 1]}, "mean_frequency_cm-1": 171, "mean_frequency_by_element_cm-1": {"Al": 274, "Te": 102, "I": 72}, "debye_temperature_of_the_mean_frequency_K": 329, "widest_gap_cm-1": 59, "branch_groups": [{"branches": 44, "range_cm-1": [0, 122], "kinetic_energy_percent": {"Te": 65, "I": 25}}, {"branches": 4, "range_cm-1": [132, 141], "kinetic_energy_percent": {"Te": 81, "I": 19}}, {"branches": 4, "range_cm-1": [200, 227], "kinetic_energy_percent": {"Al": 75, "Te": 25}}, {"branches": 28, "range_cm-1": [243, 374], "kinetic_energy_percent": {"Al": 88, "Te": 10}}, {"branches": 4, "range_cm-1": [412, 432], "kinetic_energy_percent": {"Al": 98}}], "zero_point_energy_meV_per_atom": 31.9, "vibrational_free_energy_meV_per_atom": {"50 K": 30, "100 K": 24, "200 K": 0, "298 K": -34, "600 K": -181, "1000 K": -436}, "vibrational_entropy_J_per_K_mol_atoms": {"50 K": 7.3, "100 K": 16.1, "200 K": 29.1, "298 K": 37.9, "600 K": 54.6, "1000 K": 67.2}, "isochoric_heat_capacity_J_per_K_mol_atoms": {"50 K": 10.0, "100 K": 15.8, "200 K": 21.2, "298 K": 23.0, "600 K": 24.4, "1000 K": 24.8}, "isochoric_specific_heat_at_298_K_J_per_g_K": 0.273, "mean_on_site_force_constant_N_per_m": {"Al": 134, "Te": 111, "I": 65}, "rms_displacement_along_one_axis_at_298_K_Å": {"Al": 0.132, "Te": 0.128, "I": 0.158}, "rms_displacement_along_one_axis_at_0_K_Å": {"Al": 0.057, "Te": 0.043, "I": 0.05}, "rms_displacement_by_axis_at_298_K_Å": {"Al": {"a": 0.139, "b": 0.124, "c": 0.132}, "Te": {"a": 0.141, "b": 0.116, "c": 0.126}, "I": {"a": 0.137, "b": 0.162, "c": 0.172}}}, "structure": {"cell": {"a": 11.303, "b": 4.107, "c": 19.886}, "sites": [["Al", "4c", 0.0481, 0.25, 0.1008], ["Al", "4c", 0.1651, 0.25, 0.6324], ["Al", "4c", 0.169, 0.25, 0.9924], ["Te", "4c", 0.0923, 0.25, 0.8657], ["Te", "4c", 0.177, 0.25, 0.4996], ["Te", "4c", 0.2258, 0.25, 0.1904], ["I", "4c", 0.4521, 0.25, 0.8313]], "relaxed_in": "r²SCAN+rVV10", "starting_structure": "a measured one from the Crystallography Open Database"}, "ground_state": {"method": "r²SCAN+rVV10", "program": "dft", "energy_above_hull_meV_per_atom": 0, "magnetic_order": "none"}, "notes_on_the_results": {"notes": ["The optical frequencies at Γ are without the shift of the longitudinal modes, which takes none above the highest.", "The zone's boundary is listed only where a wave doubles the cell. The softest mode there has 66% of its kinetic energy on Te, 20% on I and 14% on Al, and moves the atoms mostly along b.", "The displacements are rough, since they rest on long waves that slide layers, chains or molecules past one another."]}, "run_times": {"this_property": ["r²SCAN+rVV10 single point, 115 runs: from 29 s (28 atoms, 48 k-points) to 3.5 min (56 atoms, 24 k-points) on 16 vCPUs, summing to 3.1 h.", "r²SCAN DFPT permittivity and Born charges with their ground state (28 atoms, 20 k-points, 80-point k-mesh for the density and further k-points of its own for the field's response): 6.9 min on 16 vCPUs (Intel Xeon).", "phonopy, phonon spectrum and thermal properties from given force constants (28 atoms): 4 s on 4 vCPUs (AMD EPYC).", "phonopy, phonon density of states from given force constants (28 atoms): 2 s on 4 vCPUs (AMD EPYC).", "phonopy, phonon dispersion from given force constants (28 atoms): 2 s on 4 vCPUs (AMD EPYC).", "Together these used 52 vCPU-hours."]}}